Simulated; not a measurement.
{"formula": "Cs2CuSbCl6", "space_group": "Fm-3m", "property": "Mössbauer parameters", "of": {"nucleus": "121Sb"}, "method": {"name": "r²SCAN+rVV10", "program": "dft", "known_error": "In our tests its isomer shifts missed 16 measured ones by 0.5 mm/s on average, and its quadrupole couplings missed 83 measured ones of various elements, three of them Sb's, by 10% in the median."}, "notes": ["The parameters are for atoms at rest. Velocities are for the γ ray of 37.13 keV.", "The isomer shift is against InSb, from the density at the nucleus by a straight line that is fitted to the measured shifts of 16 sites. In our tests that line put InSb itself at +0.47 mm/s, and not at zero. How well it ranks similar crystals hasn't been tested.", "The values leave out spin–orbit coupling.", "The remaining notes are on the crystal's structure and ground state.", "r²SCAN binds monovalent Cu in halides too weakly against divalent Cu and the metal, by 0.3 to 0.5 eV for each Cu atom in our tests against measurement. So it makes the real CuCl, CuBr and CuI unstable, and halides with less Cu too stable.", "r²SCAN+rVV10 puts Cu's and Ag's filled d levels too high, so such a compound's gap is typically 1 to 2 eV too narrow, and can close."], "values": {"sites": {"Sb": {"isomer_shift_mm_per_s": -9.96, "quadrupole_coupling_mm_per_s": 0}}}, "structure": {"cell": {"a": 10.313}, "sites": [["Cs", "8c", 0.25, 0.25, 0.25], ["Cu", "4a", 0, 0, 0], ["Sb", "4b", 0.5, 0.5, 0.5], ["Cl", "24e", 0.2415, 0, 0]], "relaxed_in": "r²SCAN+rVV10", "starting_structure": "a calculated one from the Open Quantum Materials Database"}, "ground_state": {"method": "r²SCAN+rVV10", "program": "dft", "energy_above_hull_meV_per_atom": 17, "magnetic_order": "none"}, "notes_on_the_results": {"notes": ["By Löwdin's projections, Sb's valence shell holds 1.94 s and 1.99 p electrons. These counts move charge from anions to cations, so they compare only between sites with like neighbours, and to about 0.03 electron. In a few test crystals an s electron was worth about −19 mm/s of shift, and a p electron +1."]}, "run_times": {"this_property": ["r²SCAN+rVV10 single point with electric field gradients (10 atoms, 5×5×5 k-mesh): 15 s on 4 vCPUs (Intel Xeon).", "r²SCAN+rVV10 single point (10 atoms, 5×5×5 k-mesh): 13 s on 4 vCPUs (Intel Xeon).", "Together these used 1.9 vCPU-minutes."]}}